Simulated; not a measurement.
{"property": "capture of carriers at a defect's level", "host": "monoclinic HfO₂", "formula": "HfO2", "space_group": "P2_1/c", "defect": "Y on a site of Hf next to an interstitial Li", "symbol": "Y_Hf–Li_i", "level": "(-1/-2)", "series": ["Capture at the levels of Y_Hf–Li_i in monoclinic HfO₂", "Capture at the (-1/-2) level of Y_Hf in monoclinic HfO₂, alone and with a neighbouring defect", "Capture at the (-1/-2) level of Li_i in monoclinic HfO₂, alone and with a neighbouring defect"], "method": "Every value is calculated by DFT, and not measured, in our plane-wave PAW DFT code. Each is under its method's name: the screened hybrid HSE06; DD-r²SCAN, which is r²SCAN with a share of 1/ε∞ = 0.22 of unscreened exact exchange; the middle-range hybrid HISS; or plain r²SCAN, whose gap is too narrow. The cell has 144 sites, on r²SCAN's lattice, with one mean-value k-point and smooth cutoffs centred on 510 eV (HSE06 and HISS) and 540 eV (DD-r²SCAN and r²SCAN). Each charge's start came from a search of many sites, shapes and spins in r²SCAN and HSE06, on an earlier build. HSE06 relaxed those starts. To find two states that a downhill path joins, one charge's structure is then given the other charge and relaxed. Each method relaxed both states at those spins, and followed each along the line through the minima, with closed shells kept unpolarised. Lower electronic states were searched for at both minima's structures, and not at the other points. The points take a looser SCF tolerance than the default, which moved a test's energy by under 0.2 meV. Where the carrier leaves its orbital on the defect, the difference of the two curves is extended as a straight line. Levels have Kumagai and Oba's correction (Phys. Rev. B 89, 195205), and count from that method's own band edges. The ions beyond the cell are added, as a second vibration that a point charge displaces, to the relaxation energies, Huang–Rhys factors, light, barriers and cross-sections. Cross-sections follow Alkauskas, Yan and Van de Walle (Phys. Rev. B 90, 075202), on each method's anharmonic curves. All take HSE06's electron–phonon coupling with the bands within 26 meV of the edge, uncorrected for the cell's charge, and a point charge's Sommerfeld factor at HSE06's harmonic mean mass. That analysis is by our own code. There is no spin–orbit coupling, dispersion term, vibrational entropy or narrowing of the gap by vibrations.", "lab_check": {"result": "This kind missed most of the marks that were set before it was compared with measurements. Only its levels passed. The figures are HSE06's, mostly for Si, Ge and GaN, and no gate oxide or silicon nitride was checked.", "levels": "Passed in HSE06 and DD-r²SCAN, and missed in the other two. 55 of 57 were found, and missed by 0.13 eV on average (10% of the gap), and by up to 0.67. DD-r²SCAN's missed by 0.13, HISS's by 0.18 and r²SCAN's by 0.28. Differences within a host missed by 0.14 eV, which is 90% of their mean size, though those over 0.2 eV had the right sign in 93% of pairs. The only three in oxides (Ga₂O₃ and ZnO) were all about 0.4 eV too shallow (34 to 71% of their depth). HSE06's gaps of GaN and AlN are 8% too narrow, and the other hybrids' 5 to 16% too wide. Oxides' gaps may be further off.", "relaxation_energies": "Missed. 20 were too large by 0.17 eV on average (53% of the measured mean), as an offset and not a factor, and the other hybrids' were larger still. In GaN about 0.07 eV of that comes from how the measured ones are defined. Changes within a host were good to 28%, and those over 0.1 eV had the right sign in 96% of pairs. Ten phonon energies were 37% too low, largely as they leave out the ions beyond the cell.", "light": "Missed. All 16 energies were too low, by 0.45 eV on average (17%; DD-r²SCAN's missed by 12% and HISS's by 11%) and by up to 1.3 in ZnO, though changes over 0.2 eV within a host all had the right sign. Ten widths in GaN were within 11% on average, but their order was unreliable.", "cross_sections": "Missed badly. 30 of 44 got a value. The 16 that release under three times their relaxation energy were off by a median factor of 10, and by up to 10⁵. The other 14 were off by a median factor of about 6,000, and by up to 10¹⁰ or more, nearly all too low, as were all 7 at attractive centres.", "barriers": "Missed. The cross-sections' own had a value for only 11, which missed by 0.02 eV on average, or as much as their size. Of the 16 classical barriers on the curves, 8 were under 0.1 eV, and the rest were 0.12 to 2.3 eV. So a high barrier or a small cross-section here doesn't show that the real capture is slow."}, "known_error": "A random sample, of 69 levels of 25 defects, was repeated in HSE06 in a cell about twice as large, at one k-point. In gaps over 2 eV the levels moved by 0.3% of the gap on average, the relaxation energies by 1.5% of their mean and the barriers by 5% of theirs. In narrower gaps those were 1.3%, 7% and 27%, the last mostly in a few cases. Cross-sections typically moved under twofold, but at worst by over 10⁵ (in Ge). By the later, fuller set of those repeats, about one in nine distances between the minima, and one in seven Huang–Rhys factors, moved by 10% or more. Searching 26 crossings in all coordinates changed their barriers by about 20% of their mean, and lowered 5 by over 0.1 eV. In a small cell, VASP's HSE06 repeated 172 sums of the two relaxation energies to 0.3% of their mean in the wider gaps, and to 0.5% in the narrower. In one more it ended in another electronic state, and was 55% higher. A barrier that rests on an extended curve is rough. Searching 61 defects again, with three times the random moves, found a lower state at 7 of their 183 stable charges (4%).", "definitions": "Q is the mass-weighted distance along the straight line from the higher charge's minimum (x = 0) to the lower's (x = 1). A charge's relaxation energy is its energy at the other's structure above its own minimum. Its phonon energy is from the cell's curvature along Q about that minimum, and its Huang–Rhys factor counts the phonons in its relaxation. A barrier on the curves is the least classical energy at which the two states meet, with the carrier at its band's edge. Tunnelling or a crossing off the line can make a real activation energy far lower, and a repulsive centre's field adds to it. Marcus's is (released − λ)²/4λ, for the mean relaxation energy λ, where the two are within twofold. A capture is inverted if it releases more than the final charge's relaxation energy. Light's energies are vertical ones, between the level and that band's edge. They're given where they lie in the gap and both charges keep the carrier on the defect, and don't show that it glows. A width is at half height, for a Gaussian. It takes one vibration along the line for all those in the cell, and so is narrower than they would give wherever soft and stiff ones both take part. A cross-section is for direct capture by many phonons alone, into one final structure, and is the coefficient over √(3kT/m), with the density-of-states mass. It leaves out capture through excited or hydrogen-like states, other vibrations, Auger capture and light, so a real one can be far larger. The carrier is taken to be in its band, though many oxides trap holes by themselves. A host's atom between the sites, with an empty site beside it, has sometimes just swung aside by about 1 Å, with its bonds whole. A small v is a vacancy.", "notes_with_values_in_HSE06_unless_they_name_another_method": ["In this host HSE06 traps a hole with no defect, about 0.11 eV from its band's edge. So a defect binds one only by as much as its level is deeper than that.", "Some of these results are doubtful; see the notes after them."], "band_gap_eV": {"HSE06": 5.72, "DD-r²SCAN": 6.58, "HISS": 6.58, "r²SCAN": 4.59}, "level_above_valence_band_eV": {"HSE06": 5.59, "DD-r²SCAN": 6.15, "HISS": 6.37, "r²SCAN": 4.76}, "distance_between_the_minima_u½Å": {"HSE06": 2.51, "DD-r²SCAN": 2.62, "HISS": 2.8, "r²SCAN": 2.27}, "longest_move_of_an_atom_Å": {"HSE06": 0.13, "DD-r²SCAN": 0.14, "HISS": 0.16, "r²SCAN": 0.13}, "part_of_each_relaxation_energy_from_ions_beyond_the_cell_eV": 0.28, "states": [{"charge": -1, "net_spin_μB": 1, "structure_in_HSE06": "One Li lies between the sites, with 4 O at 1.78 to 2.02 Å and 5 Hf at 2.55 to 2.79 Å. One Y lies on a 7-fold site of Hf, with 7 O at 2.17 to 2.34 Å. Those two atoms are 3.49 Å apart.", "relaxation_energy_eV": {"HSE06": 0.87, "DD-r²SCAN": 0.91, "HISS": 0.97, "r²SCAN": 0.74}, "phonon_energy_meV": {"HSE06": 26, "DD-r²SCAN": 26, "HISS": 25, "r²SCAN": 26}, "Huang_Rhys_factor": {"HSE06": 26.0, "DD-r²SCAN": 28.0, "HISS": 30.0, "r²SCAN": 21.0}}, {"charge": -2, "net_spin_μB": 0, "structure_in_HSE06": "One Li lies between the sites, with 4 O at 1.79 to 2.11 Å and 6 Hf at 2.55 to 2.81 Å. One Y lies on a 7-fold site of Hf, with 7 O at 2.17 to 2.34 Å. Those two atoms are 3.52 Å apart.", "relaxation_is_a_rough_one_from_an_extended_curve_in": "r²SCAN", "relaxation_energy_eV": {"HSE06": 0.7, "DD-r²SCAN": 0.76, "HISS": 0.8, "r²SCAN": 0.54}, "phonon_energy_meV": {"HSE06": 27, "DD-r²SCAN": 27, "HISS": 27, "r²SCAN": 24}, "Huang_Rhys_factor": {"HSE06": 19.0, "DD-r²SCAN": 21.0, "HISS": 23.0, "r²SCAN": 14.0}}], "electron_capture": {"reaction": "Y_Hf–Li_i(-1) + e⁻ → Y_Hf–Li_i(-2)", "centre": "repulsive", "energy_released_eV": {"HSE06": 0.13, "DD-r²SCAN": 0.43, "HISS": 0.2, "r²SCAN": -0.18}, "barrier_on_the_curves_eV": {"DD-r²SCAN": 0.04}, "Marcus's_barrier_eV": {"HSE06": 0.14, "DD-r²SCAN": 0.05, "HISS": 0.13, "r²SCAN": 0.26}, "absorbed_light_that_frees_the_carrier_eV": {"HSE06": 1.0, "DD-r²SCAN": 1.35, "HISS": 1.17, "r²SCAN": 0.56}, "direct_multiphonon_cross_section_at_300_K_cm²": {"HSE06": 1.7e-18, "DD-r²SCAN": 8.4e-17, "HISS": 2.2e-18, "r²SCAN": 3.8e-21}, "its_range_among_the_hybrids_in_decades": 1.7, "in_HSE06": {"coupling_eV_per_u½Å": 0.045, "coupling_taken_at": "Y_Hf–Li_i(-2)", "Sommerfeld_factor_at_300_K": 0.009, "coefficient_at_300_K_cm³_per_s": 1.5e-11, "cross_section_cm²": {"150 K": 3.9e-20, "450 K": 9.4e-18}, "its_activation_energy_near_300_K_eV": 0.12}}, "hole_capture": {"reaction": "Y_Hf–Li_i(-2) + h⁺ → Y_Hf–Li_i(-1)", "centre": "attractive", "energy_released_eV": {"HSE06": 5.59, "DD-r²SCAN": 6.15, "HISS": 6.37, "r²SCAN": 4.76}, "barrier_on_the_curves_eV": {"HSE06": "over 2.5", "DD-r²SCAN": "over 2.5", "HISS": "over 2.5", "r²SCAN": "over 2.5"}, "Marcus's_barrier_eV": {"HSE06": "over 2.5", "DD-r²SCAN": "over 2.5", "HISS": "over 2.5", "r²SCAN": "over 2.5"}, "emitted_light_eV": {"HSE06": 4.72, "DD-r²SCAN": 5.23, "HISS": 5.4, "r²SCAN": 4.03}, "its_width_at_0_K_eV": {"HSE06": 0.49, "DD-r²SCAN": 0.49, "HISS": 0.5, "r²SCAN": 0.46}, "doubts_on_the_cross_section": "In HSE06 the capture releases over three times its relaxation energy, where one vibration gives far too little, and other routes usually take over. The coupling along the line is very weak, as it is where symmetry forbids it, so other vibrations, or a band just past the edge, may carry the capture. An attractive centre often captures much faster through its hydrogen-like states.", "direct_multiphonon_cross_section_at_300_K_cm²": {"HSE06": "under 1e-24", "DD-r²SCAN": "under 1e-24", "HISS": "under 1e-24", "r²SCAN": "under 1e-24"}, "in_HSE06": {"coupling_eV_per_u½Å": 0.003, "coupling_taken_at": "Y_Hf–Li_i(-2)", "Sommerfeld_factor_at_300_K": 30.0}}, "agreement_between_methods": {"the_level_lies": {"in the gap's upper half": "HSE06, DD-r²SCAN and HISS", "outside the gap": "r²SCAN"}, "the_lower_barrier_on_the_curves_is": {"the electron's": "HSE06, DD-r²SCAN, HISS and r²SCAN"}, "the_electron's_capture_is": {"not inverted": "HSE06, DD-r²SCAN, HISS and r²SCAN"}, "the_hole's_capture_is": {"inverted": "HSE06, DD-r²SCAN, HISS and r²SCAN"}, "range_of_λ_among_the_hybrids_as_percent_of_its_mean": 12}, "atoms_in_HSE06": {"orbital_that_takes_the_carrier": "By Löwdin's projections at x = 0.5 and one k-point, which can make like atoms differ, it has 27% on Hf5 (mostly d), 19% on Hf3 (mostly d) and 17% on Hf4 (mostly d), and 6% on the half of the atoms that is furthest from the defect.", "bonds_and_near_distances_that_change_most_Å_from_-1_to_-2": ["O3–Li1 1.991 → 2.105", "Hf4–O14 2.137 → 2.221", "Hf5–O13 2.174 → 2.253", "Hf5–Li1 2.787 → 2.712", "Hf6–Li1 2.872 → 2.805", "Hf7–O12 2.097 → 2.033"], "columns": "atom | place at x = 0, in Å from the defect's middle | move to x = 1, in Å | moments at x = 0 and 1, in μB | Bader charges likewise", "nearest_atoms": ["Li1 | 1.02 -0.99 1.01 | -0.02 -0.01 0.07 | 0.05 0.00 | 0.84 0.83", "Y1 | -1.02 0.99 -1.01 | 0.00 0.00 0.00 | 0.00 0.00 | 2.26 2.26", "O1 | -0.24 0.27 0.99 | -0.01 0.01 0.00 | 0.01 0.00 | -1.43 -1.43", "O2 | 0.17 -2.29 1.93 | -0.04 -0.02 0.04 | 0.03 0.00 | -1.43 -1.42", "O3 | 2.48 -0.14 -0.04 | 0.03 0.09 0.00 | 0.03 0.00 | -1.47 -1.46", "O4 | 2.03 -0.11 2.53 | -0.03 0.00 0.01 | 0.01 0.00 | -1.44 -1.45", "O5 | 0.78 2.14 -0.65 | -0.01 0.02 0.00 | 0.00 0.00 | -1.37 -1.37", "O6 | 0.20 -0.66 -1.75 | -0.01 -0.01 0.03 | 0.00 0.00 | -1.38 -1.39", "O7 | -1.74 2.51 -2.49 | 0.00 0.00 0.00 | 0.00 0.00 | -1.42 -1.42", "O8 | -2.68 -0.20 0.05 | -0.01 0.00 0.00 | 0.00 0.00 | -1.42 -1.42", "O9 | -2.18 2.59 0.23 | 0.00 0.01 0.00 | 0.00 0.00 | -1.41 -1.41", "O10 | -2.20 -0.13 -2.69 | 0.00 0.00 0.00 | 0.00 0.00 | -1.42 -1.42", "Hf1 | 1.46 1.52 1.18 | 0.01 0.00 -0.01 | 0.01 0.00 | 2.73 2.73", "Hf2 | -1.56 -1.18 1.66 | 0.00 0.00 0.00 | 0.01 0.00 | 2.74 2.73", "Hf3 | 3.64 -1.24 1.58 | -0.05 -0.02 -0.04 | 0.19 0.00 | 2.63 2.52", "Hf4 | 1.92 -1.67 -1.50 | 0.01 0.00 0.10 | 0.10 0.00 | 2.67 2.48", "Hf5 | 1.49 -3.73 1.13 | 0.01 0.07 -0.05 | 0.27 0.00 | 2.54 2.22", "O11 | 0.74 -3.17 -0.76 | 0.03 -0.09 -0.07 | 0.02 0.00 | -1.39 -1.37", "Hf6 | 0.97 -1.63 3.81 | -0.01 -0.01 0.00 | 0.01 0.00 | 2.76 2.75", "O12 | 3.19 -2.73 0.10 | 0.13 -0.03 -0.02 | 0.06 0.00 | -1.47 -1.43", "O13 | 2.10 -5.23 2.58 | 0.01 0.01 0.00 | 0.01 0.00 | -1.41 -1.41", "O14 | 1.16 -2.32 -3.38 | 0.00 0.00 0.01 | 0.00 0.00 | -1.36 -1.36", "Hf7 | 4.11 -4.24 -1.03 | 0.01 -0.01 -0.02 | 0.03 0.00 | 2.76 2.74"]}, "curves_in_HSE06": {"columns": "x | Q in u½Å | the cell's energy in eV above its own minimum, of Y_Hf–Li_i(-1) | of Y_Hf–Li_i(-2). Brackets mark a point that the curve leaves out, as one charge's electrons are changing their state there or before it, and a dash one that wasn't obtained.", "points": ["-3.43 | -8.59 | 5.102 | –", "-1.17 | -2.93 | 0.392 | (0.839)", "-0.51 | -1.27 | 0.119 | (0.689)", "0.00 | 0.00 | 0.000 | 0.412", "0.25 | 0.63 | 0.034 | 0.254", "0.50 | 1.25 | 0.140 | 0.121", "0.75 | 1.88 | 0.323 | 0.032", "1.00 | 2.51 | 0.589 | 0.000", "1.53 | 3.83 | 1.438 | 0.163", "2.00 | 5.02 | 2.548 | 0.619", "2.48 | 6.22 | 4.015 | 1.413", "2.98 | 7.46 | 5.896 | 2.611"]}, "host_crystal": {"primitive_cell_Å": ["5.1136 0.0000 -0.0068", "0.0000 5.1816 0.0000", "-0.8647 0.0000 5.2237"], "supercell_matrix": [[-1, 2, -1], [1, 2, 1], [2, -1, -1]], "nearest_image_Å": 12.4, "means_over_directions_in_r²SCAN": {"optical_permittivity": 4.55, "static_permittivity": 17.6, "mean_longitudinal_optical_phonon_meV": 83}, "masses_of_one_band_and_valley_in_HSE06": {"electron": {"density_of_states": 1.6, "harmonic_mean": 1.3}, "hole": {"density_of_states": 3.1, "harmonic_mean": 2.7}}}, "notes_on_the_results": {"notes_with_values_in_HSE06_unless_they_name_another_method": ["This Y_Hf–Li_i(-1) lies 0.03 eV above the lowest that was found at that charge. The level between the two charges' lowest states is at 5.62 eV from the valence band's edge.", "Y_Hf–Li_i(-1) is never the lowest charge (a negative U), by at least 0.00 eV: 0 and -2 are equal at 5.62 eV from the valence band's edge.", "In the search for starts this pair at -2 lay above its separated parts at every Fermi level, so there it isn't bound, and would last only while they can't move.", "When the lowest Y_Hf–Li_i(-1) was given an electron, it relaxed to a state 0.14 eV above the lowest Y_Hf–Li_i(-2).", "In r²SCAN the level lies outside the gap, so one of the two charges would give up its carrier to a band."]}, "run_times": ["HSE06 relaxation and search for lower electronic states in our DFT code, 4 runs (145 atoms): 37 to 41 s each on one H100.", "HSE06 in our DFT code: both charges' relaxations, the points of both curves, and the searches for lower electronic states (145 atoms): 260 s on one H100.", "HSE06 relaxation of the perfect supercell, and band edges in the primitive cell, in our DFT code (144 atoms): 19 s on one H200.", "HSE06 electron–phonon couplings with the band edges in our DFT code (145 atoms): 68 s on one H100.", "DD-r²SCAN in our DFT code: both charges' relaxations, the points of both curves, and the searches for lower electronic states (145 atoms): 415 s on one H100.", "DD-r²SCAN relaxation of the perfect supercell, and band edges in the primitive cell, in our DFT code (144 atoms): 17 s on one H200.", "HISS in our DFT code: both charges' relaxations, the points of both curves, and the searches for lower electronic states (145 atoms): 390 s on one H100.", "HISS relaxation of the perfect supercell, and band edges in the primitive cell, in our DFT code (144 atoms): 49 s on one H200.", "r²SCAN in our DFT code: both charges' relaxations, the points of both curves, and the searches for lower electronic states (145 atoms): 1,439 s on 32 vCPUs (AMD EPYC 9755).", "r²SCAN relaxation of the perfect supercell, and band edges in the primitive cell, in our DFT code (144 atoms): 20 s on 32 vCPUs (AMD EPYC)."]}